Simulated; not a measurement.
{"formula": "MgNi3Zn4", "space_group": "P4/mmm", "property": "Bader charges", "method": {"name": "r²SCAN, with Bader's analysis of the density", "program": "our DFT code", "known_error": "In our tests on over 100 crystals, our DFT code's and VASP's mean charges of an element differed by 0.01 e in the median, and by about 0.3 e at most, in perchlorates, where our DFT code's match a calculation with all the electrons."}, "notes": ["Sites are numbered by element in the order of the structure's list, and are given only where an element's atoms differ by 0.05 e or more.", "A Bader charge is not an oxidation state: in a salt it's usually smaller, and in an alloy it also counts how the atoms share the space.", "Our own script averages the atoms' charges, and gives any maximum of the density on a bond between two like atoms of a non-metal or metalloid to those atoms.", "Electrons between the atoms, as in an electride, count as an atom's unless the density has a maximum there."], "values": {"mean_charges_e": {"Mg": 1.58, "Ni": -0.44, "Zn": -0.07}, "charges_of_unlike_sites_e": {"Ni1": -0.3, "Ni2": -0.8, "Ni3": -0.22}, "mean_basin_volumes_Å3": {"Mg": 5.3, "Ni": 13.8, "Zn": 13.6}}, "structure": {"cell": {"a": 3.789, "c": 7.051}, "sites": [["Mg", "1a", 0, 0, 0], ["Ni", "1b", 0, 0, 0.5], ["Ni", "1c", 0.5, 0.5, 0], ["Ni", "1d", 0.5, 0.5, 0.5], ["Zn", "4i", 0, 0.5, 0.2714]], "relaxed_in": "r²SCAN", "starting_structure": "a calculated one from the Alexandria database"}, "ground_state": {"method": "r²SCAN", "program": "our DFT code", "energy_above_hull_meV_per_atom": 67, "magnetic_order": "none"}, "run_times": {"this_property": ["Our DFT code, r²SCAN single point with Bader charges (8 atoms, 810 k-points): 14 s on 4 vCPUs (AMD EPYC)."]}}